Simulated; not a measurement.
{"formula": "KAgZrSeS2", "space_group": "P2_1/m", "property": "spin–orbit splittings at the band edges", "method": {"name": "r²SCAN with spin–orbit coupling", "program": "dft", "known_error": "In our tests on 11 semiconductors with no atom heavier than tellurium, r²SCAN's split-off energies were typically 5% under the measured ones (in Carrier and Wei, arXiv:cond-mat/0403409), while its gaps are usually too narrow, and its spin splittings have had only one test against measurement (Sakano et al., arXiv:1205.3005)."}, "notes": ["The bands, and so the gap, were made self-consistent with spin–orbit coupling, with no atom moved.", "The crystal has an inversion, which with time reversal keeps every level twofold, so no band's spins are split.", "Coordinates of k are in the reciprocal axes of the conventional cell.", "The remaining notes are on the crystal's structure and ground state.", "r²SCAN puts Cu's and Ag's filled d levels too high, so such a compound's gap is typically 0.6 to 1.1 eV too narrow, and can close."], "values": {"r²SCAN_gap_without_the_coupling_eV": 0.61, "r²SCAN_gap_with_the_coupling_eV": 0.61, "valence_top_at": "Γ", "conduction_bottom_at": "zone-boundary point k = (0, 0, 0.5)", "valence_spin_splitting_meV": 0, "valence_spin_splitting_coefficient_α_eV_Å": 0, "conduction_spin_splitting_meV": 0, "conduction_spin_splitting_coefficient_α_eV_Å": 0}, "structure": {"cell": {"a": 8.313, "b": 3.88, "c": 9.579, "beta": 108.85}, "sites": [["K", "2e", 0.2264, 0.25, 0.2522], ["Ag", "2e", 0.0742, 0.25, 0.6056], ["Zr", "2e", 0.6814, 0.25, 0.1544], ["Se", "2e", 0.7272, 0.25, 0.4424], ["S", "2e", 0.1224, 0.25, 0.8756], ["S", "2e", 0.5398, 0.25, 0.8666]], "relaxed_in": "r²SCAN", "starting_structure": "a calculated one from the Open Quantum Materials Database"}, "ground_state": {"method": "r²SCAN", "program": "dft", "energy_above_hull_meV_per_atom": 0, "magnetic_order": "none"}, "notes_on_the_results": {"notes": ["Without the coupling, neither edge is a threefold level that lies clear of the other bands, so no split-off energy is given."]}, "run_times": {"this_property": ["r²SCAN+SOC single point with band energies (12 atoms, 48 k-points, with a search for the band edges over many further k-points): 14 s on 16 vCPUs (AMD EPYC)."]}}